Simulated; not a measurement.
{"formula": "AlH2P3O10", "space_group": "P2_1/c", "property": "effective masses", "method": {"name": "r²SCAN without spin–orbit coupling or phonons, as the bare bands' conductivity masses, averaged over each edge's carriers at 300 K", "program": "The DFT code and BoltzTraP2 26.3.1", "known_error": "We have no test on bands as narrow as its holes', whose masses depend strongly on the functional, and whose real carriers often hop as small polarons, while in our tests the electrons' masses of 12 semiconductors were 8% off HSE06's."}, "notes": ["A carrier's mass is the harmonic mean over directions.", "The distance to the next band is the least at one k-point, among the states within 0.1 eV of the edge.", "A density-of-states mass gives the effective density of states at 300 K, and can lie under the conductivity mass where a band isn't parabolic.", "Values are capped at 50 mₑ. A heavier mass is only rough, and the interpolation's noise can make it far too light.", "The remaining notes are on the crystal's structure and ground state.", "The gap in r²SCAN is typically 20 to 30% too narrow, by our tests."], "values": {"electron_mass_mₑ": 0.53, "electron_masses_by_direction_mₑ": {"at 13° from c": 0.5, "along b": 0.54, "at 13° from the normal to the bc plane": 0.55}, "electron_density_of_states_mass_mₑ": 0.53, "effective_density_of_conduction_states_at_300_K_per_cm3": 9.6e+18, "conduction_bottom_at": "Γ", "distance_to_the_next_conduction_band_eV": 1.21, "hole_mass_mₑ": 22, "hole_masses_by_direction_mₑ": {"along b": 12, "at 14° from the normal to the bc plane": 32, "at 14° from c": "over 50"}, "hole_density_of_states_mass_mₑ": 19, "effective_density_of_valence_states_at_300_K_per_cm3": 2e+21, "valence_top_at": "Γ", "distance_to_the_next_valence_band_eV": 0.0}, "structure": {"cell": {"a": 7.256, "b": 8.545, "c": 12.379, "beta": 113.17}, "sites": [["Al", "4e", 0.245, 0.0654, 0.2058], ["H", "4e", 0.2333, 0.1341, 0.4459], ["H", "4e", 0.2595, 0.6805, 0.8908], ["P", "4e", 0.1428, 0.1152, 0.7938], ["P", "4e", 0.2083, 0.6157, 0.4783], ["P", "4e", 0.3567, 0.1105, 0.6384], ["O", "4e", 0.0131, 0.1422, 0.0829], ["O", "4e", 0.0767, 0.5787, 0.7474], ["O", "4e", 0.1983, 0.2145, 0.3108], ["O", "4e", 0.2101, 0.0804, 0.5098], ["O", "4e", 0.2265, 0.0379, 0.7066], ["O", "4e", 0.2635, 0.0327, 0.9153], ["O", "4e", 0.2899, 0.5796, 0.6063], ["O", "4e", 0.3299, 0.7447, 0.9603], ["O", "4e", 0.394, 0.2197, 0.1703], ["O", "4e", 0.459, 0.5121, 0.8315]], "relaxed_in": "r²SCAN", "starting_structure": "a measured one from the Crystallography Open Database"}, "ground_state": {"method": "r²SCAN", "program": "dft", "energy_above_hull_meV_per_atom": 0, "magnetic_order": "none"}, "notes_on_the_results": {"notes": ["Holes, whose edge lies at Γ: 11.8 mₑ along b, 32.1 at 14° from the normal to the bc plane and 52 at 14° from c, with a harmonic mean of 22.2. Their density-of-states mass, with all bands and valleys, is 18.7 mₑ. At the edge's own wavevector, the next band lies 0.04 eV lower. Among the states within 0.1 eV of the edge, that vertical distance falls to zero."]}, "run_times": {"this_property": ["r²SCAN single point with band energies, 6 runs (64 atoms, 18 k-points): from 8 s (bands at 1 k-point) to 1.9 min (bands at 320 k-points) on 16 vCPUs (AMD EPYC), summing to 5.9 min.", "BoltzTraP2, band interpolation and Boltzmann transport (64 atoms, 11 bands, 311 irreducible k-points): 4 s on 4 vCPUs (Intel Xeon).", "Together these used 95 vCPU-minutes."]}}